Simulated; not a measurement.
{"formula": "ScCo4Al", "space_group": "F-43m", "property": "Bader charges", "method": {"name": "r²SCAN, with Bader's analysis of the density", "program": "our DFT code", "known_error": "In our tests on over 100 crystals, our DFT code's and VASP's mean charges of an element differed by 0.01 e in the median, and by about 0.3 e at most, in perchlorates, where our DFT code's match a calculation with all the electrons."}, "notes": ["A Bader charge is not an oxidation state: in a salt it's usually smaller, and in an alloy it also counts how the atoms share the space.", "Our own script averages the atoms' charges, and gives any maximum of the density on a bond between two like atoms of a non-metal or metalloid to those atoms.", "Electrons between the atoms, as in an electride, count as an atom's unless the density has a maximum there.", "The remaining notes are on the crystal's structure and ground state.", "r²SCAN puts the magnetic metals Cr, Fe and Co too low in energy beside many of their compounds, so one that has been made can seem unstable, most of all where that element is among its competing phases.", "r²SCAN can give a metal moments that are too large, or that the real one lacks, and can choose the wrong order."], "values": {"mean_charges_e": {"Sc": 1.51, "Co": -0.62, "Al": 0.98}, "mean_basin_volumes_Å3": {"Sc": 10.0, "Co": 14.1, "Al": 11.0}}, "structure": {"cell": {"a": 6.767}, "sites": [["Sc", "4a", 0, 0, 0], ["Co", "16e", 0.625, 0.625, 0.625], ["Al", "4c", 0.25, 0.25, 0.25]], "relaxed_in": "r²SCAN", "starting_structure": "a calculated one from the Alexandria database"}, "ground_state": {"method": "r²SCAN", "program": "our DFT code", "energy_above_hull_meV_per_atom": 53, "magnetic_order": "ferromagnetic"}, "run_times": {"this_property": ["Our DFT code, r²SCAN single point with Bader charges (6 atoms, 11×11×11 k-mesh, spin-polarised): 61 s on 4 vCPUs (Intel Xeon)."]}}